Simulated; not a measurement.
{"formula": "CaPd3Bi3", "space_group": "C2/m", "property": "plasma frequency and Fermi velocity", "method": {"name": "r²SCAN", "program": "The DFT code and BoltzTraP2 26.3.1", "known_error": "In our tests on 28 metals, its plasma frequencies missed the measured ones by 13% in the median and were mostly too high, most of all in the magnets Fe and FeSn, at 1.7 and 2.6 times the measured."}, "notes": ["BoltzTraP2 interpolated the bands from 1397 irreducible k-points. The sums over the Fermi surface are at 300 K, without spin–orbit coupling. The plasma frequency is Drude's, unscreened. All electrons are taken to have one mean free path λ, which isn't calculated. Correlations that make electrons heavier are left out."], "values": {"plasma_frequency_eV": 2.94, "rms_fermi_velocity_1e5_m_per_s": 4.67, "resistivity_times_mean_free_path_1e-16_ohm_m2": 28.8, "lowest_plasma_frequency_eV": 2.6, "highest_plasma_frequency_eV": 3.22, "resistivity_times_mean_free_path_along_best_axis_1e-16_ohm_m2": 24.9, "resistivity_times_mean_free_path_along_worst_axis_1e-16_ohm_m2": 36.4}, "structure": {"cell": {"a": 9.567, "b": 10.038, "c": 6.929, "beta": 98.84}, "sites": [["Ca", "4i", 0.2296, 0, 0.0334], ["Pd", "4i", 0.4443, 0, 0.7948], ["Pd", "8j", 0.2505, 0.2694, 0.2818], ["Bi", "4g", 0, 0.2578, 0], ["Bi", "4h", 0, 0.3222, 0.5], ["Bi", "4i", 0.1683, 0, 0.5035]], "relaxed_in": "r²SCAN", "starting_structure": "a calculated one from the Alexandria database"}, "ground_state": {"method": "r²SCAN", "program": "dft", "energy_above_hull_meV_per_atom": 85, "magnetic_order": "none"}, "notes_on_the_results": {"notes": ["The plasma frequency is 3.22 eV at 10° from [101], 2.97 along b and 2.60 at 9° from [10−1], with a root mean square of 2.94. On their own k-mesh, these sums have 0.36 states per eV and atom at the Fermi level.", "The resistivity times λ is 24.9 × 10⁻¹⁶ Ω m² at 12° from [101], 27.5 along b and 36.4 at 6° from [10−1], with a harmonic mean of 28.8."]}, "run_times": {"this_property": ["r²SCAN single point with band energies, 8 runs (14 atoms, 144 k-points): from 21 s (bands at 72 k-points) to 97 s (bands at 699 k-points) on 16 vCPUs (Intel Xeon), summing to 9.6 min.", "BoltzTraP2, band interpolation and Boltzmann transport, 4 runs (14 atoms, 5 bands): from 2 s (72 irreducible k-points) to 10 s (1,397 irreducible k-points) on 4 vCPUs (Intel Xeon), summing to 19 s.", "Together these used 2.6 vCPU-hours."]}}